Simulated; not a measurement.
{"formula": "CoF3", "space_group": "P4/mbm", "property": "altermagnetism and spin splitting", "method": {"name": "r²SCAN+U (U = 2.3 eV on Co)", "program": "dft", "known_error": "Its classing of a given order agreed with a second analysis for all 137 antiferromagnets in our tests, so it is as sure as the calculated order and structure."}, "notes": ["The remaining notes are on the crystal's structure and ground state.", "In our tests on five chlorides and bromides, the gap in r²SCAN with a U was up to 1.5 eV too narrow. We have tested no fluoride, whose gap may be several eV too narrow.", "r²SCAN+U can choose the wrong magnetic order, or give one to a crystal that really has none."], "values": {"is_altermagnet": false, "largest_spin_moment_within_a_sphere_μB": 3.09, "best_other_order_less_best_altermagnet_meV_per_magnetic_atom": -66}, "measured": ["Measured on CoF3 (rhombohedral VF3 type, R-3c): ordered moment 4.4 μB (for Co, neutron diffraction)."], "structure": {"cell": {"a": 5.371, "c": 3.83}, "sites": [["Co", "2c", 0, 0.5, 0.5], ["F", "2d", 0, 0.5, 0], ["F", "4h", 0.2424, 0.7424, 0.5]], "relaxed_in": "r²SCAN+U (U = 2.3 eV on Co)", "starting_structure": "a calculated one from the Materials Project"}, "ground_state": {"method": "r²SCAN+U", "program": "dft", "energy_above_hull_meV_per_atom": 18, "magnetic_order": "antiferromagnetic"}, "notes_on_the_results": {"notes": ["In the calculated order, spins are opposed in all of the Co–Co pairs at 3.80 Å and in all at 3.83 Å. The real crystal's pattern can be another.", "It isn't an altermagnet, since a translation takes one spin's atoms to the other's, which makes the two spins' bands the same at every k-point. Of the orders that were searched, the best altermagnet lies 66 meV per Co higher. That compares the best order of each sort on the structure and k-points of the search's rougher runs, and so leaves out what each gains by relaxing.", "The remaining notes are on the crystal's structure and ground state.", "The crystal lies 18 meV per atom above another structure of this formula, in space group C2/c."]}}